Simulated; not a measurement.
{"formula": "Li2CaMnCl8", "space_group": "P-1", "property": "relaxed structure and formation energy", "method": {"name": "r²SCAN+U+rVV10 (U = 1.7 eV on Mn)", "program": "dft", "known_error": "On oxides and halides with a U in our tests, it missed measured formation enthalpies by 0.03 eV per atom and volumes by 2% on average. Its competing phases and elements may have used any of our builds. Put on one zero, their energies agreed within 0.13 meV per atom in nine of ten, but about one magnetic run in fifty ended in another state."}, "notes": ["A learned potential took the relaxation's first steps, and DFT finished it. No distortion of lower symmetry was looked for, except any that an order of spins or orbitals brings, so the crystal may be unstable against one.", "The hull is built from a list of measured and predicted phases of these elements, in the same method. Most of those were relaxed by a learned potential and then loosely by DFT, which in a few left the potential's cell as it was.", "The energies of the metals with a U, and of O₂, F₂ and Cl₂, each have a shift that is fitted to measured formation enthalpies.", "A label such as Cl1 counts that element's sites, in the structure's order.", "The formation energy is relative to bcc Li, fcc Ca, Mn's fitted energy and Cl₂'s fitted energy.", "Our list of phases has no other structure of this formula, so none was compared.", "In our tests on five chlorides and bromides, the gap in r²SCAN with a U was up to 1.5 eV too narrow.", "r²SCAN+U+rVV10 can choose the wrong magnetic order, or give one to a crystal that really has none."], "caution": "Some of these results are doubtful; see the notes after them.", "values": {"formation_energy_eV_per_atom": -1.732, "energy_above_hull_meV_per_atom": 65, "band_gap_eV": 0.77, "gap_is_direct": false, "least_direct_gap_eV": 0.83, "density_g_per_cm3": 2.38, "volume_Å3_per_atom": 22.8, "magnetic_order": "ferromagnetic", "kind_of_order_is_decided_in_this_method": false, "net_moment_μB_per_formula_unit": 3.0, "dimensions_of_bonding": 3, "is_polar": false, "nearest_neighbours_Å": {"Mn–Cl": 2.27, "Li–Cl": 2.32, "Ca–Cl": 2.67}, "neighbours": {"Li": "4 Cl at 2.32 to 2.48 Å [LiCl₄, with angles of 95 to 129°]", "Ca": "6 Cl (2 at 2.67, 2 at 2.76 and 2 at 2.83 Å) [CaCl₆ octahedron, angles 72 to 108°]", "Mn": "6 Cl (2 at 2.27, 2 at 2.29 and 2 at 2.33 Å) [MnCl₆ octahedron]", "Cl1": "1 Mn at 2.33 Å, 1 Li at 2.48 Å and 1 Ca at 2.83 Å", "Cl2": "1 Mn at 2.29 Å and 1 Ca at 2.76 Å", "Cl3": "1 Mn at 2.27 Å and 1 Li at 2.36 Å", "Cl4": "2 Li at 2.32 and 2.35 Å (85° apart) and 1 Ca at 2.67 Å"}, "shortest_distances_of_other_pairs_Å": {"Li–Li": 3.15, "Li–Mn": 3.87, "Ca–Mn": 3.87}, "lowest_mixture_of_other_formulas": [{"formula": "Li2MnCl6", "space_group": "R-3", "share_of_atoms": 0.75, "formation_energy_eV_per_atom": -1.484, "structure_is_by_analogy": true}, {"formula": "CaCl2", "space_group": "Pbca", "share_of_atoms": 0.25, "formation_energy_eV_per_atom": -2.734, "structure_is_by_analogy": true}], "energy_above_that_mixture_meV_per_atom": 65}, "structure": {"cell": {"a": 6.211, "b": 6.221, "c": 7.74, "alpha": 68.84, "beta": 87.88, "gamma": 79.01}, "sites": [["Li", "2i", 0.4697, 0.319, 0.1988], ["Ca", "1a", 0, 0, 0], ["Mn", "1b", 0, 0, 0.5], ["Cl", "2i", 0.0851, 0.2601, 0.2145], ["Cl", "2i", 0.1376, 0.2092, 0.6457], ["Cl", "2i", 0.3352, 0.7691, 0.5203], ["Cl", "2i", 0.3999, 0.7319, 0.0718]], "relaxed_in": "r²SCAN+U+rVV10 (U = 1.7 eV on Mn)", "before_relaxation": {"source": "a calculated one from the Alexandria database", "space_group": "P-1", "cell": {"a": 6.374, "b": 6.752, "c": 7.861, "alpha": 68.88, "beta": 86.62, "gamma": 77.96}, "sites": [["Li", "2i", 0.4687, 0.3366, 0.1938], ["Ca", "1a", 0, 0, 0], ["Mn", "1b", 0, 0, 0.5], ["Cl", "2i", 0.1132, 0.2186, 0.2205], ["Cl", "2i", 0.1385, 0.1864, 0.6426], ["Cl", "2i", 0.3165, 0.7614, 0.5364], ["Cl", "2i", 0.379, 0.7211, 0.0672]]}}, "notes_on_the_results": {"notes": ["Another state ties with parallel spins, which are shown by convention.", "Through its 4 Cl, Li shares an edge with 1 Li, and corners with 3 Ca and 2 Mn. Through its 6 Cl, Ca shares edges with 2 Mn, and corners with 6 Li. Through its 6 Cl, Mn shares edges with 2 Ca, and corners with 4 Li.", "The CaCl₂ in the mixture lies 10 meV per atom below a measured form, which is in space group Pnnm (COD 1011280).", "The magnetic order is undecided, since the lowest states are too close to rank with confidence.", "The gap depends on the order: in r²SCAN+U+rVV10 and on the same k-points, another state, with opposed spins and no net moment, has a gap that is 0.18 eV wider.", "Occupations of the d shells' natural orbitals, out of 1 for each spin, with U = 1.7 eV on Mn: Mn, majority 1.00 × 3, 0.65, 0.63 and minority 0.33, 0.29, 0.10, 0.09, 0.08.", "The band gap is indirect, from Γ to the zone-boundary point k = (0, 0.5, 0.5). Both edges of the gap belong to the majority spin. The least direct gap within one spin lies at Γ. Here k is in the reciprocal axes of the conventional cell."]}, "run_times": {"relaxation_and_ground_state": ["The learned potential PET-OMat, first guess at the structure, which DFT may not use (12 atoms): 9 s on 4 vCPUs (AMD EPYC).", "r²SCAN+U+rVV10 single point, 22 runs (spin-polarised): from 4 s (12 atoms, 48 k-points, light settings) to 54 s (12 atoms, 72 k-points, light settings) on 16 vCPUs, summing to 5.2 min.", "r²SCAN+U+rVV10 relaxation, 2 runs (12 atoms, spin-polarised): 6 s (75 k-points, 2 steps) and 8 s (36 k-points, 7 steps) on 16 vCPUs (AMD EPYC).", "r²SCAN+U+rVV10 single point with band energies, 2 runs (12 atoms, 168 k-points, spin-polarised): 15 s (bands at 274 k-points) and 31 s (bands at 14 k-points) on 16 vCPUs.", "Together these used 1.7 vCPU-hours."]}}